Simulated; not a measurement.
{"series": "Groups on a site of Se, in monolayer PdSe₂", "what_changes": "what is put in", "about": "These values are gathered from the members' own records, and the series may have further members that aren't given here. A pair of members is compared in the methods that have both. The methods disagree on it if two put it in opposite orders, each by more than any stated margin, and it's otherwise too close to tell if one is within that margin. Signs are counted likewise. A percentage is null where the mean size is within the margin. Agreement between methods doesn't show that they're right.", "quantities": [{"quantity": "the neutral defect's formation energy, with every element from its own phase, in eV", "methods_and_checks": ["Plane-wave DFT, of single defects or pairs in free-standing monolayers, in cells of 72 to 252 sites at Γ, with no spin–orbit coupling. Each charge's lowest shape and spin was searched for, and charged cells are corrected to a lone defect. HSE06, r²SCAN+rVV10 and rev-vdW-DF2 are relaxed on their own lattices. The screened hybrid, whose exact exchange follows the sheet's screening, is a single point on HSE06's structure. X_Y is X on a site of Y, v a vacancy, ad an adatom and i an interstitial. The levels missed their lab check, by about 15% of the gap against 12 that were measured on substrates, and ordered those no better than chance. HSE06's type of doping was right in 24 of 26 cases. No formation energy was checked against a measurement."], "members": [{"member": "CH_Se", "HSE06": 3.25, "r²SCAN+rVV10": 2.93, "rev-vdW-DF2": 2.78}, {"member": "OH_Se", "HSE06": -0.1, "r²SCAN+rVV10": -0.48, "rev-vdW-DF2": -0.5}, {"member": "CO_Se", "HSE06": 0.48, "r²SCAN+rVV10": 0.14, "rev-vdW-DF2": 0.05}, {"member": "O₂_Se", "HSE06": 0.0, "r²SCAN+rVV10": -0.6, "rev-vdW-DF2": -0.75}, {"member": "SH_Se", "note": "At the charge 0, r²SCAN+rVV10 has another shape or spin than HSE06, and rev-vdW-DF2 starts from that.", "HSE06": 0.87, "r²SCAN+rVV10": 0.71, "rev-vdW-DF2": 0.7}], "agreement": {"margin": 0.1, "all methods": {"on_each_member's_sign": {"agree": 2, "disagree": 0, "too_close_to_tell": 3}, "on_each_pair's_order": {"agree": 9, "disagree": 0, "too_close_to_tell": 1}}, "r²SCAN+rVV10 against HSE06": {"on_each_member's_sign": {"agree": 3, "disagree": 0, "too_close_to_tell": 2}, "on_each_pair's_order": {"agree": 9, "disagree": 0, "too_close_to_tell": 1}, "mean_difference": -0.36, "mean_absolute_difference_as_percent_of_the_mean_size": 38.3, "mean_absolute_difference_in_changes_between_members_as_percent_of_their_mean_size": 12.4}, "rev-vdW-DF2 against HSE06": {"on_each_member's_sign": {"agree": 2, "disagree": 0, "too_close_to_tell": 3}, "on_each_pair's_order": {"agree": 9, "disagree": 0, "too_close_to_tell": 1}, "mean_difference": -0.444, "mean_absolute_difference_as_percent_of_the_mean_size": 47.2, "mean_absolute_difference_in_changes_between_members_as_percent_of_their_mean_size": 16.2}}}, {"quantity": "the (+1/0) level, in eV above the middle of each method's own gap", "methods_and_checks": ["Plane-wave DFT, of single defects or pairs in free-standing monolayers, in cells of 72 to 252 sites at Γ, with no spin–orbit coupling. Each charge's lowest shape and spin was searched for, and charged cells are corrected to a lone defect. HSE06, r²SCAN+rVV10 and rev-vdW-DF2 are relaxed on their own lattices. The screened hybrid, whose exact exchange follows the sheet's screening, is a single point on HSE06's structure. X_Y is X on a site of Y, v a vacancy, ad an adatom and i an interstitial. The levels missed their lab check, by about 15% of the gap against 12 that were measured on substrates, and ordered those no better than chance. HSE06's type of doping was right in 24 of 26 cases. No formation energy was checked against a measurement."], "members": [{"member": "CH_Se", "note": "HSE06's gap is 2.21 eV.", "HSE06": -0.97, "screened hybrid": -0.94, "r²SCAN+rVV10": -1.01, "rev-vdW-DF2": -0.98}, {"member": "OH_Se", "note": "HSE06's gap is 2.21 eV.", "HSE06": -0.81, "screened hybrid": -0.9, "r²SCAN+rVV10": -0.92, "rev-vdW-DF2": -0.8}, {"member": "CO_Se", "note": "HSE06's gap is 2.21 eV. At the charge +1, r²SCAN+rVV10 has another shape or spin than HSE06, and rev-vdW-DF2 starts from that. At the charge +1 the carrier is lower when spread over the cell in r²SCAN+rVV10, where a higher state that holds it is counted.", "HSE06": -1.42, "screened hybrid": -1.34, "r²SCAN+rVV10": -1.33, "rev-vdW-DF2": -1.14}, {"member": "O₂_Se", "note": "HSE06's gap is 2.21 eV. At the charge +1, r²SCAN+rVV10 has another shape or spin than HSE06, and rev-vdW-DF2 starts from that. At the charge +1 the carrier is lower when spread over the cell in r²SCAN+rVV10, where a higher state that holds it is counted. At the charge +1 the same atoms were 0.2 eV lower as another defect, in r²SCAN+rVV10's rough search, which isn't counted.", "HSE06": -1.41, "screened hybrid": -1.34, "r²SCAN+rVV10": -1.41, "rev-vdW-DF2": -1.3}, {"member": "SH_Se", "note": "HSE06's gap is 2.21 eV. At the charge 0, r²SCAN+rVV10 has another shape or spin than HSE06, and rev-vdW-DF2 starts from that.", "HSE06": -0.24, "screened hybrid": -0.31, "r²SCAN+rVV10": -0.39, "rev-vdW-DF2": -0.34}], "agreement": {"margin": 0.1, "all methods": {"on_each_member's_sign": {"agree": 5, "disagree": 0}, "on_each_pair's_order": {"agree": 8, "disagree": 0, "too_close_to_tell": 2}}, "screened hybrid against HSE06": {"on_each_member's_sign": {"agree": 5, "disagree": 0}, "on_each_pair's_order": {"agree": 8, "disagree": 0, "too_close_to_tell": 2}, "mean_difference": 0.004, "mean_absolute_difference_as_percent_of_the_mean_size": 7.0, "mean_absolute_difference_in_changes_between_members_as_percent_of_their_mean_size": 16.2}, "r²SCAN+rVV10 against HSE06": {"on_each_member's_sign": {"agree": 5, "disagree": 0}, "on_each_pair's_order": {"agree": 8, "disagree": 0, "too_close_to_tell": 2}, "mean_difference": -0.042, "mean_absolute_difference_as_percent_of_the_mean_size": 8.0, "mean_absolute_difference_in_changes_between_members_as_percent_of_their_mean_size": 19.9}, "rev-vdW-DF2 against HSE06": {"on_each_member's_sign": {"agree": 5, "disagree": 0}, "on_each_pair's_order": {"agree": 9, "disagree": 0, "too_close_to_tell": 1}, "mean_difference": 0.058, "mean_absolute_difference_as_percent_of_the_mean_size": 10.5, "mean_absolute_difference_in_changes_between_members_as_percent_of_their_mean_size": 29.7}}}, {"quantity": "the (0/-1) level, in eV above the middle of each method's own gap", "methods_and_checks": ["Plane-wave DFT, of single defects or pairs in free-standing monolayers, in cells of 72 to 252 sites at Γ, with no spin–orbit coupling. Each charge's lowest shape and spin was searched for, and charged cells are corrected to a lone defect. HSE06, r²SCAN+rVV10 and rev-vdW-DF2 are relaxed on their own lattices. The screened hybrid, whose exact exchange follows the sheet's screening, is a single point on HSE06's structure. X_Y is X on a site of Y, v a vacancy, ad an adatom and i an interstitial. The levels missed their lab check, by about 15% of the gap against 12 that were measured on substrates, and ordered those no better than chance. HSE06's type of doping was right in 24 of 26 cases. No formation energy was checked against a measurement."], "members": [{"member": "CH_Se", "note": "HSE06's gap is 2.21 eV.", "HSE06": -0.24, "screened hybrid": -0.21, "r²SCAN+rVV10": -0.16, "rev-vdW-DF2": -0.11}, {"member": "OH_Se", "note": "HSE06's gap is 2.21 eV.", "HSE06": 0.27, "screened hybrid": 0.27, "r²SCAN+rVV10": 0.21, "rev-vdW-DF2": 0.17}, {"member": "CO_Se", "note": "HSE06's gap is 2.21 eV.", "HSE06": 1.03, "screened hybrid": 1.06, "r²SCAN+rVV10": 1.01, "rev-vdW-DF2": 0.93}, {"member": "O₂_Se", "note": "HSE06's gap is 2.21 eV.", "HSE06": 1.22, "screened hybrid": 1.18, "r²SCAN+rVV10": 0.98, "rev-vdW-DF2": 0.9}, {"member": "SH_Se", "note": "HSE06's gap is 2.21 eV. At the charge 0, r²SCAN+rVV10 has another shape or spin than HSE06, and rev-vdW-DF2 starts from that.", "HSE06": 0.34, "screened hybrid": 0.31, "r²SCAN+rVV10": 0.27, "rev-vdW-DF2": 0.24}], "agreement": {"margin": 0.1, "all methods": {"on_each_member's_sign": {"agree": 5, "disagree": 0}, "on_each_pair's_order": {"agree": 8, "disagree": 0, "too_close_to_tell": 2}}, "screened hybrid against HSE06": {"on_each_member's_sign": {"agree": 5, "disagree": 0}, "on_each_pair's_order": {"agree": 9, "disagree": 0, "too_close_to_tell": 1}, "mean_difference": -0.002, "mean_absolute_difference_as_percent_of_the_mean_size": 4.2, "mean_absolute_difference_in_changes_between_members_as_percent_of_their_mean_size": 5.4}, "r²SCAN+rVV10 against HSE06": {"on_each_member's_sign": {"agree": 5, "disagree": 0}, "on_each_pair's_order": {"agree": 8, "disagree": 0, "too_close_to_tell": 2}, "mean_difference": -0.062, "mean_absolute_difference_as_percent_of_the_mean_size": 15.2, "mean_absolute_difference_in_changes_between_members_as_percent_of_their_mean_size": 18.8}, "rev-vdW-DF2 against HSE06": {"on_each_member's_sign": {"agree": 5, "disagree": 0}, "on_each_pair's_order": {"agree": 8, "disagree": 0, "too_close_to_tell": 2}, "mean_difference": -0.098, "mean_absolute_difference_as_percent_of_the_mean_size": 24.2, "mean_absolute_difference_in_changes_between_members_as_percent_of_their_mean_size": 24.5}}}]}